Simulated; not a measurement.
{"formula": "Sr6MgSi2", "space_group": "Immm", "property": "Bader charges", "method": {"name": "r²SCAN, with Bader's analysis of the density", "program": "our DFT code", "known_error": "In our tests on over 100 crystals, our DFT code's and VASP's mean charges of an element differed by 0.01 e in the median, and by about 0.3 e at most, in perchlorates, where our DFT code's match a calculation with all the electrons."}, "notes": ["Sites are numbered by element in the order of the structure's list, and are given only where an element's atoms differ by 0.05 e or more.", "A range is over the atoms of one site, which the magnetic order or its distortion makes unlike.", "A Bader charge is not an oxidation state: in a salt it's usually smaller, and in an alloy it also counts how the atoms share the space.", "Our own script averages the atoms' charges, and gives any maximum of the density on a bond between two like atoms of a non-metal or metalloid to those atoms.", "Electrons between the atoms, as in an electride, count as an atom's unless the density has a maximum there."], "caution": "The crystal's structure or ground state is in some doubt; see the notes after the results.", "structure": {"cell": {"a": 10.73, "b": 10.97, "c": 11.589}, "sites": [["Sr", "8l", 0, 0.3136, 0.3229], ["Sr", "8m", 0.2069, 0, 0.236], ["Sr", "8n", 0.1808, 0.2868, 0], ["Mg", "2a", 0, 0, 0], ["Mg", "2c", 0.5, 0.5, 0], ["Si", "4e", 0.3699, 0, 0], ["Si", "4j", 0.5, 0, 0.3932]], "relaxed_in": "r²SCAN", "starting_structure": "a calculated one from the Alexandria database"}, "values": {"mean_charges_e": {"Sr": 1.11, "Mg": -1.98, "Si": -1.99}, "charges_of_unlike_sites_e": {"Sr1": 1.15, "Sr2": {"from": 0.95, "to": 1.01}, "Sr3": 1.17, "Mg1": -1.8, "Mg2": -2.16}, "mean_basin_volumes_Å3": {"Sr": 27.6, "Mg": 70.3, "Si": 44.9}, "electrons_outside_the_atoms_per_formula_unit": 0.67}, "ground_state": {"method": "r²SCAN", "program": "our DFT code", "energy_above_hull_meV_per_atom": 69, "magnetic_order": "ferrimagnetic"}, "notes_on_the_results": {"notes": ["The density has maxima away from the nuclei, whose 0.67 electrons per formula unit belong to no atom.", "The basins leave out 4% of the cell, where the density is under 0.001 electrons per bohr³ or belongs to no atom.", "The remaining notes are on the crystal's structure and ground state.", "DFT often gives a metal weak moments that the real one lacks, so this one's may not be real.", "In its magnetic order, a distortion shifts atoms by up to 0.03 Å, which is averaged out in the structure that is given."]}, "run_times": {"this_property": ["Our DFT code, r²SCAN single point with Bader charges, with its SCF unconverged (72 atoms, 48 k-points, spin-polarised): 1.9 h on 16 vCPUs (AMD EPYC).", "Our DFT code, r²SCAN single point with Bader charges (72 atoms, 48 k-points, spin-polarised): 2.3 h on 32 vCPUs (Intel Xeon).", "Together these used 105 vCPU-hours."]}}